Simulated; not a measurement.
{"formula": "YSc(AsO4)2", "space_group": "I-4m2", "property": "effective masses", "method": {"name": "r²SCAN without spin–orbit coupling or phonons, as the bare bands' conductivity masses, averaged over each edge's carriers at 300 K", "program": "The DFT code and BoltzTraP2 26.3.1", "known_error": "We have no test on bands as narrow as its holes', whose masses depend strongly on the functional, and whose real carriers often hop as small polarons, while in our tests the electrons' masses of 12 semiconductors were 8% off HSE06's."}, "notes": ["A carrier's mass is the harmonic mean over directions.", "The distance to the next band is the least at one k-point, among the states within 0.1 eV of the edge.", "The remaining notes are on the crystal's structure and ground state.", "The gap in r²SCAN is typically 20 to 30% too narrow, by our tests."], "structure": {"cell": {"a": 6.917, "c": 6.192}, "sites": [["Y", "2a", 0, 0, 0], ["Sc", "2c", 0, 0.5, 0.25], ["As", "2b", 0, 0, 0.5], ["As", "2d", 0, 0.5, 0.75], ["O", "8i", 0.1878, 0, 0.6749], ["O", "8i", 0.3205, 0, 0.0669]], "relaxed_in": "r²SCAN", "starting_structure": "a calculated one from the Alexandria database"}, "values": {"electron_mass_mₑ": 0.61, "electron_masses_by_direction_mₑ": {"in the ab plane": 0.59, "along c": 0.65}, "electron_density_of_states_mass_mₑ": 0.59, "effective_density_of_conduction_states_at_300_K_per_cm3": 1.1e+19, "conduction_bottom_at": "Γ", "distance_to_the_next_conduction_band_eV": 0.58, "hole_mass_mₑ": 3.1, "hole_masses_by_direction_mₑ": {"in the ab plane": 2.5, "along c": 6.1}, "hole_density_of_states_mass_mₑ": 4.9, "effective_density_of_valence_states_at_300_K_per_cm3": 2.7e+20, "valence_top_at": "Γ", "distance_to_the_next_valence_band_eV": 0.05}, "ground_state": {"method": "r²SCAN", "program": "dft", "energy_above_hull_meV_per_atom": 19, "magnetic_order": "none"}, "run_times": {"this_property": ["r²SCAN single point with band energies, 2 runs (12 atoms, 4×4×4 k-mesh): 9 s (bands at 1 k-point) and 15 s (bands at 40 k-points) on 4 vCPUs (AMD EPYC).", "r²SCAN single point with band energies, 4 runs (12 atoms, 4×4×4 k-mesh): from 11 s to 18 s (both of those: bands at 320 k-points) on 16 vCPUs (AMD EPYC), summing to 54 s.", "BoltzTraP2, band interpolation and Boltzmann transport (12 atoms, 9 bands, 469 irreducible k-points): 9 s on 4 vCPUs (Intel Xeon).", "Together these used 17 vCPU-minutes."]}}